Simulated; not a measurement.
{"formula": "BS2", "space_group": "P2_1/c", "property": "doping limits", "method": {"name": "r²SCAN+rVV10 supercells of the charged native defects, at one k-point, corrected for their size, and set against HSE06's band edges", "program": "VASP 6.6.1, with our DFT code for the band edges and the permittivity, and pydefect 0.10.1 for the correction", "known_error": "Where two crystals' limits differed by 0.75 eV or more, the one with the lower value had reached the higher measured carrier density in 26 of 26 p-type pairs, mostly against three oxides, and 36 of 47 n-type ones, and in wide gaps the limits can be too hopeful by 0.7 eV or more."}, "notes": ["A limit is the Fermi level at which the first of these native defects costs nothing, and says nothing of whether a dopant dissolves or is shallow.", "The remaining notes are on the crystal's structure and ground state.", "The gap in r²SCAN+rVV10 is typically 20 to 30% too narrow, by our tests."], "caution": "Some of these results are doubtful; see the notes after them.", "structure": {"cell": {"a": 6.806, "b": 10.544, "c": 7.683, "beta": 117.68}, "sites": [["B", "4e", 0.02, 0.1344, 0.2516], ["B", "4e", 0.1728, 0.6334, 0.7655], ["S", "4e", 0.0832, 0.1977, 0.759], ["S", "4e", 0.2451, 0.5857, 0.2753], ["S", "4e", 0.245, 0.0329, 0.2728], ["S", "4e", 0.3886, 0.7393, 0.7845]], "relaxed_in": "r²SCAN+rVV10", "starting_structure": "a calculated one from the Materials Cloud three-dimensional crystals database, as copied in the data set Massive Atomic Diversity"}, "values": {"host_band_gap_eV": 3.27, "p_type_limit_above_valence_band_eV": null, "n_type_limit_below_conduction_band_eV": null, "growth_for_these_limits": "the best for each doping"}, "ground_state": {"method": "r²SCAN+rVV10", "program": "our DFT code", "energy_above_hull_meV_per_atom": 0, "magnetic_order": "none"}, "notes_on_the_results": {"notes": ["The limits are from vacancies of B and S; interstitial B and S; the antisites B on S and S on B. Of the sites of S, only three were calculated. Net charges are in brackets, with any spin. The elements' usual charges are no guide here, so each is taken with its electrons paired at growing charges of both signs, up to one that is too great for it, and beyond 4 only as far as its ions' full charges lead. Unpaired electrons are tried where one of those states has a level for them. A listed state needn't be the defect's stable one anywhere in the gap, and at a high charge may include carriers that the host traps beside it. A defect that rebuilds its bonds in a way that wasn't calculated may cost less, which would make a limit too hopeful. The supercell has 72 atoms, and its images lie 10.5 Å apart. There, at one mean-value k-point, away from Γ, VASP relaxed 108 defect structures with PBEsol, and then, with r²SCAN+rVV10, each defect's best at each charge that it held. A relaxation stops, often at its first step in the second functional, once it is predicted to gain under 4 meV more in the first or 8 meV in the second, and that gain is counted. One that runs out of steps may have up to 50 meV left. The size correction (after Kumagai and Oba) uses a static permittivity of 2.9 to 6.7 by axis.", "Aligned by the mean electrostatic potential, HSE06's valence-band top lies 0.38 eV below r²SCAN+rVV10's, and its conduction-band bottom 0.23 eV above r²SCAN+rVV10's, whose gap is 2.65 eV with the supercell's settings. HSE06 can make a gap this wide too narrow, and both limits too hopeful. In our tests the limits were up to 0.7 eV too hopeful in main-group oxides and nitrides, and the gaps fell shortest in salts, while those of titanates and a tantalate were about right. The chemical potentials are bounded by the crystal's competing phases, calculated in our DFT code with r²SCAN+rVV10 at 0 K. Any lower form of its own formula is ignored.", "p-type limit: not settled, since the whole cell rearranged around one form of interstitial B (3+), which might pin first. The structures that did settle put it at −1.60 eV or more, counted from the valence-band top into the gap. Only with the Fermi level at that value would interstitial B (+) and S on B (+) cost nothing. This is with chemical potentials, counted from the elements at 0 K, of −0.91 eV for B and −0.22 eV for S.", "In that growth, with the Fermi level at the valence-band top, the formation energies, in the order in which the donors would pin it, are 1.60 eV for interstitial B (+), 1.60 eV for S on B (+), 5.21 eV for interstitial B (3+), 1.92 eV for interstitial S (+, spin 1/2), 2.01 eV for B on S (+), 4.11 eV for interstitial B (2+, spin 1/2) and 2.19 eV for the B vacancy (+). Where a defect costs more at a greater charge, by these energies it never takes that charge with the Fermi level in the gap. Interstitial B (+) has 3 S at 1.79 to 1.99 Å, and 2 S atoms have moved 0.8 Å off their sites.", "n-type limit: not settled, since the whole cell rearranged around one form of interstitial B (3−) and interstitial S (4−), which might pin first. The structures that did settle put it at 0.09 eV or more, counted from the conduction-band bottom into the gap. With the Fermi level at that value, interstitial S (2−) costs nothing. This is with chemical potentials, counted from the elements at 0 K, of −0.75 eV for B and −0.30 eV for S, in equilibrium with solid B₂S₃ from Alexandria. The limit depends on how stable solid B₂S₃ really is, for which only a predicted structure was used.", "In that growth, with the Fermi level at the conduction-band bottom, the formation energies, in the order in which the acceptors would pin it, are −0.18 eV for interstitial S (2−), 0.26 eV for the B vacancy (3−), 0.65 eV for the B vacancy (2−, spin 1/2), 1.46 eV for interstitial B (3−), 0.51 eV for the B vacancy (−), 1.63 eV for S on B (3−), 0.74 eV for S on B (−), 0.77 eV for interstitial S (−, spin 1/2), 1.62 eV for interstitial B (2−, spin 1/2), 2.59 eV for B on S (3−, spin 1), 1.74 eV for the S vacancy (2−), 2.38 eV for B on S (2−, spin 1/2), 1.56 eV for the S vacancy (−, spin 1/2), 1.61 eV for interstitial B (−) and 1.85 eV for B on S (−). Where a defect costs more at a greater charge, by these energies it never takes that charge with the Fermi level in the gap. For a lower form of B on S (3−, spin 1), a lower form of S on B (3−) and S on B (5−) there is only a rough estimate from PBEsol, by which each would pin the Fermi level later. Interstitial S (2−) has 2 B at 1.88 Å, and one S atom has moved 1.3 Å away from it.", "The B vacancy (3+), the B vacancy (2+), the S vacancy (2+), the S vacancy (+), interstitial S (2+), interstitial S (4+), interstitial S (3+), B on S (3+), B on S (2+), S on B (3+) and S on B (2+) are left out, since each doesn't hold that charge here, and takes electrons from the valence band or from distant atoms. The S vacancy (4−), the S vacancy (3−) and S on B (2−) are left out, since each doesn't hold that charge here, and gives electrons to the conduction band or to distant atoms. Whether a defect holds a charge was tested only in PBEsol or r²SCAN, so a state that is left out might be held with the Fermi level between r²SCAN's band edge and HSE06's. A hole or an electron in a wide orbital that is made of a band's own states is taken to move with that band's edge from r²SCAN to HSE06. The formation energies above include that change, which is 0.38 eV for interstitial S (+, spin 1/2)."]}, "run_times": {"this_property": ["Our DFT code, r²SCAN single point (24 atoms, 24 k-points): 14 s on 4 vCPUs (AMD EPYC).", "Our DFT code, r²SCAN single point (24 atoms, 90 k-points): 12 s on 16 vCPUs (AMD EPYC).", "Our DFT code, r²SCAN single point with band energies, 3 runs (24 atoms, 24 k-points): from 9 s (bands at 43 k-points) to 16 s (bands at 73 k-points) on 16 vCPUs (AMD EPYC), summing to 35 s.", "Our DFT code, HSE06 single point with band energies (24 atoms, 24 k-points, bands at 3 k-points): 82 s on 32 vCPUs (AMD EPYC).", "Our DFT code, r²SCAN single point with band energies (24 atoms, 48 k-points, bands at 4 k-points): 9 s on 16 vCPUs (AMD EPYC).", "Our DFT code, r²SCAN DFPT Γ-point phonons, permittivity and Born charges with their ground state (24 atoms, 32 k-points, further k-points of its own for the field's response): 64 s on 16 vCPUs (AMD EPYC).", "pydefect, finite-size charge corrections, 132 runs: 1 to 5 s each on 4 vCPUs (AMD EPYC), summing to 5.6 min.", "Our DFT code, r²SCAN DFPT permittivity and Born charges with their ground state (24 atoms, 32 k-points, further k-points of its own for the field's response): 18 s on 16 vCPUs (AMD EPYC).", "Our DFT code, RPA@r²SCAN dielectric matrix at one q-point with its ground state (24 atoms, 2 k-points, 2,037 empty bands, 150 eV screening cutoff): 82 s on 16 vCPUs (AMD EPYC).", "Our DFT code, DD-RSH-CAM single point (24 atoms, 24 k-points): 71 s on 32 vCPUs (AMD EPYC).", "Our DFT code, DD-RSH-CAM's screened stand-in single point with band energies (24 atoms, 24 k-points, bands at 3 k-points): 2.1 min on 32 vCPUs (AMD EPYC).", "Its runs, timed or not, include those on the perfect crystal, and any on an element, but not those behind its hull of competing phases."]}}